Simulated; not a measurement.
{"formula": "MgCu2", "space_group": "Fd-3m", "property": "relaxed structure and ground state", "method": {"name": "LDA", "program": "dft", "in_general": "The crystal is relaxed with density functional theory in a plane-wave PAW code, using LDA, the local density approximation, with spin. DFT starts from a learned potential's guess (PET-MAD or PET-OMat) where that lies near the starting structure, and from the starting structure too where the guess goes far. A few collinear magnetic orders are tried wherever a moment survives, and the relaxation keeps the starting symmetry unless such an order lowers it. All this is at 0 K, for perfectly ordered crystals, without zero-point energy, spin–orbit coupling, a Hubbard U or long-range dispersion forces.", "caveats": ["Its PAW files were made for PBE, and in tests two programs' LDA formation energies typically differed by 0.01 eV per atom, and by 0.02 in oxides."]}, "structure": {"origin_choice": 2, "cell": {"a": 6.842}, "sites": [["Mg", "8a", 0.125, 0.125, 0.125], ["Cu", "16d", 0.5, 0.5, 0.5]], "relaxed_in": "LDA", "starting_structure": "a measured one from the Crystallography Open Database", "before_relaxation": {"space_group": "Fd-3m", "origin_choice": 2, "cell": {"a": 7.021}, "sites": [["Mg", "8a", 0.125, 0.125, 0.125], ["Cu", "16d", 0.5, 0.5, 0.5]]}}, "values": {"volume_Å3_per_atom": 13.34, "density_g_per_cm3": 6.28, "formation_energy_eV_per_atom": -0.145, "band_gap_eV": 0.0, "magnetic_order": "none"}, "measured": ["Measured at an unlisted temperature: a = 7.021 Å (Zeitschrift für Metallkunde 43, 396, 1952; COD 1524810). The relaxed volume is 7.5% smaller."], "notes_on_the_results": {"notes": ["Relaxed MgCu₂: space group Fd-3m, 6 atoms in the primitive cell, 13.34 Å³ per atom, 6.28 g/cm³", "Neighbours: Mg has 12 Cu at 2.84 Å and 4 Mg at 2.96 Å. Cu has 6 Cu at 2.42 Å and 6 Mg at 2.84 Å [icosahedron].", "Formation energy: −0.145 eV per atom, from hcp Mg (space group P6_3/mmc) and fcc Cu (space group Fm-3m).", "Magnetism: no moments. No lower state came from starting with parallel spins.", "Band gap (LDA): none, so it is a metal. The density of states at the Fermi level, averaged over about 0.1 eV, is 0.40 per eV per atom."]}, "run_times": {"this_calculation": ["LDA single point, 5 runs (6 atoms): from 3 s (432 k-points, light settings) to 8 s (432 k-points, spin-polarised, light settings) on 4 vCPUs (AMD EPYC), summing to 25 s.", "LDA relaxation (6 atoms, 8×8×8 k-mesh, 4 steps): 11 s on 4 vCPUs (AMD EPYC).", "LDA single point with band energies (6 atoms, 8×8×8 k-mesh, bands at 108 k-points): 8 s on 4 vCPUs (AMD EPYC).", "Together these used 2.9 vCPU-minutes."]}}